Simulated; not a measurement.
{"formula": "ZrTaMn4", "space_group": "R3m", "property": "plasma frequency and Fermi velocity", "method": {"name": "r²SCAN", "program": "The DFT code and BoltzTraP2 26.3.1", "known_error": "In our tests on 28 metals, its plasma frequencies missed the measured ones by 13% in the median and were mostly too high, most of all in the magnets Fe and FeSn, at 1.7 and 2.6 times the measured."}, "notes": ["BoltzTraP2 interpolated the bands from 670 irreducible k-points. The sums over the Fermi surface are at 300 K, without spin–orbit coupling. The plasma frequency is Drude's, unscreened. All electrons are taken to have one mean free path λ, which isn't calculated. Correlations that make electrons heavier are left out.", "These are the figures of the magnetic order that is given, and can change much with that order.", "The remaining notes are on the crystal's structure and ground state.", "r²SCAN can give a metal moments that are too large, or that the real one lacks, and can choose the wrong order.", "r²SCAN's large moments on Mn made several metals' volumes over 5% too large in our tests."], "structure": {"cell": {"a": 5.161, "c": 12.023}, "sites": [["Zr", "3a", 0, 0, 0], ["Ta", "3a", 0, 0, 0.2536], ["Mn", "3a", 0, 0, 0.6268], ["Mn", "9b", 0.1662, 0.8338, 0.4605]], "relaxed_in": "r²SCAN", "starting_structure": "a calculated one from the Alexandria database"}, "values": {"plasma_frequency_eV": 3.02, "rms_fermi_velocity_1e5_m_per_s": 2.93, "resistivity_times_mean_free_path_1e-16_ohm_m2": 16.8, "lowest_plasma_frequency_eV": 2.87, "highest_plasma_frequency_eV": 3.29, "resistivity_times_mean_free_path_along_best_axis_1e-16_ohm_m2": 15.0, "resistivity_times_mean_free_path_along_worst_axis_1e-16_ohm_m2": 17.8, "spin_polarisation_of_current_percent": 15}, "ground_state": {"method": "r²SCAN", "program": "dft", "energy_above_hull_meV_per_atom": 68, "magnetic_order": "ferrimagnetic"}, "notes_on_the_results": {"notes": ["The plasma frequency is 2.87 eV in the ab plane and 3.29 along c, with a root mean square of 3.02.", "The resistivity times λ is 17.8 × 10⁻¹⁶ Ω m² in the ab plane and 15.0 along c, with a harmonic mean of 16.8.", "The mean plasma frequency is 2.29 eV for the majority spin and 1.97 eV for the minority spin, which add in squares. In these sums the two spins have 0.37 and 0.25 states per eV and atom, with root-mean-square velocities of 2.87 and 3.02 × 10⁵ m/s. With one relaxation time, the current's spin polarisation is 15%, in favour of the majority spin.", "The remaining notes are on the crystal's structure and ground state.", "The crystal's relaxation began in space group F-43m with 6 atoms in the primitive cell, and didn't keep that symmetry."]}, "run_times": {"this_property": ["r²SCAN single point with band energies, 5 runs (6 atoms, 1,024 k-points, spin-polarised): from 18 s (bands at 231 k-points) to 28 s (bands at 670 k-points) on 16 vCPUs (AMD EPYC), summing to 1.9 min.", "BoltzTraP2, band interpolation and Boltzmann transport, 3 runs (6 atoms, 13 bands): from 6 s (111 irreducible k-points) to 9 s (670 irreducible k-points) on 4 vCPUs (AMD EPYC), summing to 21 s.", "Together these used 33 vCPU-minutes."]}}